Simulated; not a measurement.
{"formula": "K3Ce2ScS6", "space_group": "C2/m", "property": "band gap", "method": {"name": "HSE06, without phonons or spin–orbit coupling", "program": "dft", "known_error": "We have no test on such magnets, and in our tests on 44 magnetic insulators of 3d metals HSE06 missed the measured gap by 0.7 eV on average."}, "notes": ["The least direct gap is taken within one spin.", "Coordinates of k are in the reciprocal axes of the conventional cell.", "The remaining notes are on the crystal's structure and ground state.", "r²SCAN leaves the 4f electron of trivalent Ce at the Fermi level, which can make an insulator a metal. A partly filled 4f shell has several states in r²SCAN, and a calculation can end in one that is up to 0.1 eV per atom above the lowest.", "r²SCAN+rVV10 can choose the wrong magnetic order, or give one to a crystal that really has none."], "caution": "The crystal's structure or ground state is in some doubt; see the notes after the results.", "structure": {"cell": {"a": 7.079, "b": 12.262, "c": 7.627, "beta": 108.1}, "sites": [["K", "2a", 0, 0, 0], ["K", "4g", 0, 0.3308, 0], ["Ce", "4h", 0, 0.1664, 0.5], ["Sc", "2d", 0, 0.5, 0.5], ["S", "4i", 0.2567, 0, 0.7042], ["S", "8j", 0.2241, 0.344, 0.7041]], "relaxed_in": "r²SCAN+rVV10", "starting_structure": "a calculated one from the Alexandria database"}, "values": {"band_gap_eV": 2.8, "gap_type": "indirect", "valence_top_at": "Γ", "conduction_bottom_at": "zone-boundary point k = (0, 1, 0)", "least_direct_gap_eV": 2.83, "least_direct_gap_at": "zone-boundary point k = (0, 1, 0)"}, "ground_state": {"method": "r²SCAN+rVV10", "program": "dft", "energy_above_hull_meV_per_atom": 23, "band_gap_eV": 0.57, "magnetic_order": "ferromagnetic", "kind_of_order_is_decided_in_this_method": false}, "notes_on_the_results": {"notes": ["Both edges belong to the majority spin.", "The remaining notes are on the crystal's structure and ground state.", "The magnetic order is undecided, since the lowest states are too close to rank with confidence.", "The gap depends on the order: in r²SCAN+rVV10 and on the same k-points, another state, with opposed spins and no net moment, has a gap that is 0.10 eV wider."]}, "run_times": {"this_property": ["HSE06 single point with band energies (12 atoms, 3×3×3 k-mesh, bands at 5 k-points, spin-polarised): 3.8 min on 16 vCPUs (Intel Xeon)."]}}